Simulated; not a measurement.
{"material": "amorphous Mg₀.₇Ta₀.₃O₁.₄₅ on monolayer MoS₂", "family": "amorphous insulators on monolayer channels", "design": {"channel": "MoS2", "host": "Mg", "guest": "Ta", "share": 0.3, "nitrogen": 0}, "what": "one periodic stack of amorphous Mg₀.₇Ta₀.₃O₁.₄₅ and monolayer MoS₂, with two interfaces", "formula": "Mg37Mo12Ta16H8O81S24", "method": "A stack is periodic, with one perfect trigonal prismatic sheet of 12 formula units between the two faces of a film of the insulator. The film was melted and quenched alone by the learned potential PET-MAD, with every mass set to 25 u, and four hydrogens on each face, which extra anions balance (two H₂O in an oxide). Restraints kept it within 21 Å, the anions apart, and each hydrogen on an anion near its face. That potential, with D3's dispersion, laid the sheet on the film and set the stack's height. Then r²SCAN+rVV10 relaxed its atoms for up to about eight steps at Γ, and r²SCAN at one other k-point lined up the sheet and the film's middle by the potentials at their atoms. The insulator's edges are medians over 6 cells of the glass alone, which PET-MAD quenched and r²SCAN relaxed. They are from PBE0 with 1/ε∞ of exact exchange, in one snapshot of PET-MAD's zero-point and 300 K vibrations. The sheet is cut from the 2H crystal, as r²SCAN+rVV10 relaxes that. Its edges are the free sheet's in HSE06, each moved as spin–orbit coupling moves r²SCAN's. The code is our DFT code, but for the crystal, the spin–orbit shifts and the glass's ε∞, which are VASP's.", "check_against_measurements": {"summary": "This method failed its check, against 20 barriers for holes by photoemission on MoS₂ and WS₂ of one or more layers. A change of insulator was 1.31 eV off (root mean square), where 0.5 was allowed and predicting no change gives 1.28. The values were 1.0 eV off, and the worst, one each of TiO₂ and ZnO, 2.5 eV. Three changes of channel on silica were 0.95 eV off, against 0.57. Six conduction edges by internal photoemission were from 0.4 eV too low to 1.4 eV too high. These figures are from before hydrogen was tethered to the anions in the melt. The channel's gap, which the barrier for electrons subtracts, is unchecked, as are the density, the permittivity and the bonds.", "properties": {}}, "caveats": ["The barriers rest on the dipoles of the film's faces, which the potential and the assumed amount of hydrogen set, and the standard errors leave that out. The potential feels no long-range field, and nothing keeps a film unpolarised. So a stack's barriers are for the film's middle, between faces whose own can differ by 2 eV. An insulator that is grown on a sheet may meet it quite differently, and its screening of the sheet's gap isn't included.", "A stack has a gap if r²SCAN gives it over 0.3 eV at its one k-point. The others are averaged in, and the mean is unsound if they are the majority.", "By our own rule, a cell is partly crystallised if its cations' strongest Bragg peak is over half a perfect crystal's. Glassy ones have 0.15 to 0.4 of it, and some lie between.", "The hybrid's gaps of these glasses can miss those of real films by about 2 eV either way. Silica's is 9.9 eV against a measured 8.9 (Afanas'ev and Stesmans, 2000).", "The quick quench leaves defects in some films, such as molecules of water, or silicon with under four anions."], "this_stack": {"electron_barrier_ev": 2.617, "hole_barrier_ev": 1.538, "r2scan_gap_at_one_k_point_ev": 1.875}, "mean_of_all_stacks": {"electron_barrier_ev": 2.733, "hole_barrier_ev": 1.422, "percent_with_a_gap": 100.0}, "partly_crystallised": false, "strongest_bragg_peak_of_the_cations": 0.172, "closest_pair_across_without_hydrogen": {"atoms": "S–O", "angstrom": 3.01}, "hydrogens_on_no_anion": 0, "oxygens_with_two_or_more_hydrogens": 2, "quench_ps": 15.3, "structure_from_learned_potential": {"lattice_angstrom": [[11.0, 0.0, 0.0], [-5.5, 9.526, 0.0], [0.0, 0.0, 24.286]], "sites_fractional": [["Mo", 0.1427, 0.6638, 0.0687], ["S", 0.8109, 0.3307, 0.004], ["S", 0.8096, 0.3311, 0.1326], ["Mo", 0.3103, 0.9966, 0.0684], ["S", 0.977, 0.6639, 0.0044], ["S", 0.9758, 0.6631, 0.1327], ["Mo", 0.142, 0.1647, 0.0679], ["S", 0.8094, 0.8306, 0.0045], ["S", 0.8066, 0.8289, 0.1315], ["Mo", 0.3087, 0.4995, 0.0685], ["S", 0.9747, 0.1628, 0.0046], ["S", 0.9767, 0.164, 0.1326], ["Mo", 0.4767, 0.8312, 0.0686], ["S", 0.1425, 0.4987, 0.0045], ["S", 0.1425, 0.4978, 0.1328], ["Mo", 0.4765, 0.3315, 0.0678], ["S", 0.1417, 0.9958, 0.005], ["S", 0.1447, 0.9994, 0.1314], ["Mo", 0.6413, 0.6624, 0.0679], ["S", 0.3085, 0.3348, 0.0046], ["S", 0.3096, 0.3321, 0.1317], ["Mo", 0.8088, 0.9975, 0.0686], ["S", 0.4755, 0.6646, 0.0041], ["S", 0.476, 0.6639, 0.1324], ["Mo", 0.6451, 0.165, 0.0683], ["S", 0.3094, 0.8301, 0.0045], ["S", 0.31, 0.8308, 0.1328], ["Mo", 0.8097, 0.4967, 0.0682], ["S", 0.478, 0.1633, 0.0052], ["S", 0.4775, 0.1654, 0.1319], ["Mo", 0.9756, 0.8291, 0.0685], ["S", 0.6431, 0.497, 0.0038], ["S", 0.6419, 0.4963, 0.132], ["Mo", 0.9762, 0.3309, 0.0686], ["S", 0.6431, 0.9975, 0.0042], ["S", 0.6436, 0.9993, 0.1325], ["O", 0.8326, 0.1873, 0.2495], ["Mg", 0.6456, 0.2676, 0.7974], ["O", 0.8005, 0.1396, 0.356], ["O", 0.6057, 0.898, 0.5612], ["Mg", 0.3451, 0.0366, 0.7024], ["Mg", 0.7647, 0.789, 0.26], ["O", 0.1349, 0.1948, 0.5973], ["O", 0.1812, 0.6073, 0.3686], ["O", 0.116, 0.0952, 0.3934], ["O", 0.3216, 0.8529, 0.7302], ["O", 0.3852, 0.1318, 0.3184], ["O", 0.488, 0.8297, 0.8126], ["Ta", 0.6825, 0.203, 0.6873], ["O", 0.4915, 0.6436, 0.5042], ["O", 0.4916, 0.1162, 0.8445], ["O", 0.8304, 0.8044, 0.8534], ["O", 0.2386, 0.5279, 0.5617], ["O", 0.2916, 0.0428, 0.6235], ["Mg", 0.5254, 0.0019, 0.5106], ["Ta", 0.463, 0.4301, 0.7871], ["O", 0.4757, 0.3593, 0.4266], ["O", 0.2355, 0.4394, 0.4248], ["O", 0.0052, 0.2182, 0.7756], ["Mg", 0.863, 0.7742, 0.3853], ["Mg", 0.9033, 0.6493, 0.6844], ["Ta", 0.2925, 0.5122, 0.3419], ["Mg", 0.4201, 0.7223, 0.5768], ["Mg", 0.5634, 0.564, 0.4193], ["O", 0.7827, 0.0566, 0.8673], ["Mg", 0.7723, 0.6395, 0.805], ["O", 0.3085, 0.2501, 0.8071], ["Ta", 0.0445, 0.9998, 0.6303], ["O", 0.1059, 0.5779, 0.4683], ["Mg", 0.5778, 0.2886, 0.4708], ["Mg", 0.6234, 0.841, 0.3824], ["O", 0.0792, 0.0226, 0.8505], ["O", 0.6201, 0.9391, 0.4517], ["O", 0.2211, 0.0016, 0.7693], ["Mg", 0.1486, 0.7829, 0.7847], ["O", 0.8907, 0.0028, 0.5003], ["O", 0.7877, 0.3519, 0.7355], ["O", 0.6785, 0.1939, 0.5012], ["Mg", 0.5461, 0.3651, 0.6591], ["Mg", 0.7414, 0.1496, 0.4333], ["Ta", 0.8681, 0.3058, 0.3071], ["O", 0.7671, 0.6156, 0.2532], ["O", 0.0021, 0.5465, 0.6683], ["Ta", 0.5063, 0.8819, 0.7352], ["O", 0.2928, 0.8989, 0.4044], ["Ta", 0.0759, 0.512, 0.6024], ["O", 0.4799, 0.6071, 0.6214], ["Mg", 0.7593, 0.3369, 0.5544], ["Mg", 0.8741, 0.6591, 0.5123], ["Mg", 0.2925, 0.4152, 0.6173], ["O", 0.7051, 0.3386, 0.3051], ["O", 0.5357, 0.9238, 0.3303], ["O", 0.8054, 0.8948, 0.3355], ["Mg", 0.0103, 0.2045, 0.5264], ["O", 0.4708, 0.6414, 0.3687], ["O", 0.4056, 0.6658, 0.7255], ["O", 0.1989, 0.2, 0.4979], ["Ta", 0.0399, 0.4298, 0.4173], ["O", 0.0366, 0.6607, 0.5643], ["O", 0.0614, 0.1273, 0.2807], ["O", 0.562, 0.1601, 0.3994], ["O", 0.3111, 0.1778, 0.9068], ["O", 0.431, 0.4291, 0.7083], ["O", 0.3017, 0.8581, 0.28], ["Ta", 0.4298, 0.0086, 0.3567], ["O", 0.0571, 0.3463, 0.34], ["O", 0.8248, 0.1649, 0.6634], ["Mg", 0.0135, 0.2406, 0.6928], ["O", 0.7035, 0.4661, 0.519], ["O", 0.6307, 0.8426, 0.2401], ["O", 0.8536, 0.3459, 0.8371], ["Ta", 0.572, 0.6466, 0.6913], ["O", 0.1522, 0.5977, 0.7823], ["Mg", 0.7083, 0.9756, 0.6304], ["Mg", 0.2709, 0.2798, 0.4239], ["O", 0.0749, 0.0936, 0.6978], ["Ta", 0.198, 0.8369, 0.587], ["O", 0.7027, 0.5537, 0.3654], ["O", 0.4257, 0.348, 0.5892], ["O", 0.8798, 0.4197, 0.3861], ["O", 0.0476, 0.8301, 0.6501], ["Mg", 0.5796, 0.5455, 0.5517], ["O", 0.9559, 0.2607, 0.4569], ["Ta", 0.9288, 0.2279, 0.8439], ["O", 0.3826, 0.5005, 0.8388], ["Mg", 0.9602, 0.0989, 0.3555], ["Ta", 0.8238, 0.5503, 0.3099], ["O", 0.6343, 0.0731, 0.7647], ["O", 0.6202, 0.4296, 0.8158], ["O", 0.6099, 0.6335, 0.7701], ["O", 0.9375, 0.6662, 0.767], ["O", 0.5417, 0.0013, 0.6665], ["O", 0.0818, 0.2927, 0.8896], ["O", 0.1483, 0.4302, 0.6611], ["O", 0.3331, 0.8548, 0.5368], ["O", 0.3234, 0.3583, 0.3336], ["O", 0.4147, 0.1338, 0.5132], ["Mg", 0.2941, 0.5794, 0.4831], ["O", 0.9635, 0.4981, 0.2759], ["Mg", 0.2687, 0.3271, 0.8837], ["Mg", 0.9495, 0.4911, 0.7756], ["O", 0.2928, 0.5983, 0.2748], ["O", 0.9712, 0.8919, 0.2418], ["Mg", 0.5945, 0.0092, 0.8459], ["O", 0.7108, 0.7601, 0.4341], ["O", 0.9903, 0.7088, 0.3404], ["O", 0.7534, 0.7297, 0.5439], ["O", 0.256, 0.7264, 0.6298], ["O", 0.9449, 0.3487, 0.5686], ["Ta", 0.7053, 0.8471, 0.503], ["O", 0.6991, 0.5843, 0.6689], ["Mg", 0.5422, 0.32, 0.3546], ["Ta", 0.2966, 0.0507, 0.8431], ["O", 0.2268, 0.8684, 0.86], ["O", 0.6504, 0.8461, 0.6954], ["Mg", 0.7217, 0.0041, 0.2878], ["Mg", 0.4469, 0.7897, 0.2639], ["Mg", 0.335, 0.6357, 0.8084], ["Ta", 0.2984, 0.1671, 0.555], ["O", 0.866, 0.9462, 0.6176], ["Mg", 0.1091, 0.7306, 0.4144], ["Mg", 0.1426, 0.6628, 0.2971], ["O", 0.513, 0.2197, 0.7178], ["O", 0.1198, 0.9588, 0.5503], ["Mg", 0.2112, 0.6213, 0.7038], ["Mg", 0.0585, 0.9886, 0.4683], ["O", 0.6706, 0.3014, 0.6262], ["Mg", 0.2231, 0.1546, 0.3223], ["O", 0.9817, 0.7864, 0.4505], ["Mg", 0.1159, 0.113, 0.7751], ["H", 0.0029, 0.8865, 0.2055], ["H", 0.0124, 0.9957, 0.252], ["H", 0.2811, 0.9146, 0.2559], ["H", 0.0627, 0.1987, 0.2576], ["H", 0.7796, 0.8542, 0.8596], ["H", 0.3758, 0.1875, 0.9358], ["H", 0.9317, 0.8807, 0.8533], ["H", 0.0683, 0.06, 0.8849]]}, "structure_after_r2scan": {"lattice_angstrom": [[11.0, 0.0, 0.0], [-5.5, 9.526, 0.0], [0.0, 0.0, 24.286]], "sites_fractional": [["Mo", 0.1323, 0.6748, 0.0714], ["S", 0.7999, 0.3418, 0.0074], ["S", 0.8001, 0.3426, 0.1366], ["Mo", 0.2998, 0.0083, 0.071], ["S", 0.9653, 0.6744, 0.0071], ["S", 0.9659, 0.6746, 0.1359], ["Mo", 0.132, 0.1753, 0.0705], ["S", 0.7985, 0.8418, 0.0072], ["S", 0.7977, 0.8399, 0.1354], ["Mo", 0.2986, 0.5097, 0.0712], ["S", 0.9634, 0.1738, 0.0074], ["S", 0.9674, 0.1751, 0.1359], ["Mo", 0.4666, 0.8424, 0.0718], ["S", 0.1314, 0.5083, 0.007], ["S", 0.1325, 0.5088, 0.1361], ["Mo", 0.4659, 0.3425, 0.0711], ["S", 0.1312, 0.0067, 0.0069], ["S", 0.1345, 0.0103, 0.1345], ["Mo", 0.6315, 0.6744, 0.0714], ["S", 0.2991, 0.3445, 0.0068], ["S", 0.2985, 0.3422, 0.1352], ["Mo", 0.7988, 0.008, 0.0722], ["S", 0.4659, 0.6763, 0.007], ["S", 0.4652, 0.6747, 0.1359], ["Mo", 0.6346, 0.1756, 0.0722], ["S", 0.2998, 0.8414, 0.007], ["S", 0.299, 0.8419, 0.1358], ["Mo", 0.7987, 0.508, 0.0716], ["S", 0.4693, 0.1755, 0.0084], ["S", 0.4661, 0.1756, 0.1358], ["Mo", 0.9653, 0.8411, 0.0712], ["S", 0.6328, 0.5085, 0.0068], ["S", 0.6311, 0.5073, 0.1357], ["Mo", 0.9659, 0.3417, 0.0718], ["S", 0.6332, 0.0087, 0.0075], ["S", 0.633, 0.0087, 0.1367], ["O", 0.8351, 0.1844, 0.2474], ["Mg", 0.6457, 0.2647, 0.7976], ["O", 0.806, 0.1387, 0.3542], ["O", 0.6107, 0.897, 0.5604], ["Mg", 0.3448, 0.0354, 0.7028], ["Mg", 0.7641, 0.7823, 0.2609], ["O", 0.1385, 0.1915, 0.5959], ["O", 0.1861, 0.6056, 0.367], ["O", 0.1201, 0.0917, 0.3915], ["O", 0.323, 0.8516, 0.7298], ["O", 0.3894, 0.1288, 0.3165], ["O", 0.4896, 0.8282, 0.812], ["Ta", 0.6853, 0.202, 0.6876], ["O", 0.494, 0.6443, 0.504], ["O", 0.4908, 0.1139, 0.8459], ["O", 0.8292, 0.7984, 0.855], ["O", 0.2401, 0.5246, 0.5606], ["O", 0.2968, 0.0415, 0.6224], ["Mg", 0.5285, 0.9993, 0.5092], ["Ta", 0.4653, 0.4263, 0.7858], ["O", 0.4793, 0.3563, 0.4244], ["O", 0.2402, 0.4378, 0.4231], ["O", 0.0074, 0.2148, 0.7759], ["Mg", 0.8668, 0.7697, 0.3848], ["Mg", 0.9074, 0.6483, 0.6843], ["Ta", 0.2952, 0.509, 0.3398], ["Mg", 0.423, 0.7215, 0.5755], ["Mg", 0.5667, 0.5603, 0.4162], ["O", 0.7829, 0.0539, 0.8677], ["Mg", 0.773, 0.6348, 0.8053], ["O", 0.3092, 0.246, 0.8064], ["Ta", 0.0466, 0.9975, 0.6292], ["O", 0.1083, 0.5743, 0.4664], ["Mg", 0.5806, 0.2862, 0.4695], ["Mg", 0.627, 0.8381, 0.3819], ["O", 0.0787, 0.022, 0.851], ["O", 0.6247, 0.9371, 0.4505], ["O", 0.221, 0.9972, 0.7705], ["Mg", 0.1502, 0.7801, 0.785], ["O", 0.8949, 0.9995, 0.499], ["O", 0.7877, 0.3521, 0.7357], ["O", 0.6815, 0.1916, 0.4998], ["Mg", 0.5475, 0.3623, 0.6584], ["Mg", 0.7459, 0.147, 0.4322], ["Ta", 0.8728, 0.3037, 0.3051], ["O", 0.768, 0.6097, 0.2512], ["O", 0.0065, 0.5454, 0.6685], ["Ta", 0.5073, 0.8794, 0.7343], ["O", 0.298, 0.8977, 0.4037], ["Ta", 0.078, 0.5089, 0.6019], ["O", 0.4818, 0.6051, 0.6205], ["Mg", 0.7604, 0.3335, 0.5537], ["Mg", 0.8781, 0.6564, 0.5118], ["Mg", 0.2952, 0.4133, 0.6163], ["O", 0.709, 0.3351, 0.3033], ["O", 0.5407, 0.9218, 0.3291], ["O", 0.8068, 0.8911, 0.3343], ["Mg", 0.0154, 0.2013, 0.5247], ["O", 0.4748, 0.6394, 0.3658], ["O", 0.4078, 0.6644, 0.7248], ["O", 0.2036, 0.1972, 0.4965], ["Ta", 0.0436, 0.4264, 0.4155], ["O", 0.041, 0.6582, 0.5636], ["O", 0.0641, 0.1222, 0.2783], ["O", 0.5669, 0.158, 0.3975], ["O", 0.3082, 0.1765, 0.9083], ["O", 0.4325, 0.4277, 0.7071], ["O", 0.3062, 0.8558, 0.2794], ["Ta", 0.4337, 0.0058, 0.3554], ["O", 0.0621, 0.345, 0.3382], ["O", 0.8279, 0.164, 0.6644], ["Mg", 0.0171, 0.2391, 0.6929], ["O", 0.7056, 0.4634, 0.5177], ["O", 0.6336, 0.8398, 0.2381], ["O", 0.8565, 0.3433, 0.837], ["Ta", 0.5745, 0.6444, 0.69], ["O", 0.1548, 0.5961, 0.782], ["Mg", 0.7114, 0.975, 0.6303], ["Mg", 0.2742, 0.2767, 0.4226], ["O", 0.0789, 0.0921, 0.6968], ["Ta", 0.2025, 0.8347, 0.5865], ["O", 0.7067, 0.5508, 0.3633], ["O", 0.4286, 0.346, 0.5882], ["O", 0.8852, 0.4193, 0.3832], ["O", 0.0527, 0.8293, 0.6495], ["Mg", 0.5824, 0.5436, 0.5505], ["O", 0.9596, 0.2575, 0.4553], ["Ta", 0.9297, 0.2242, 0.844], ["O", 0.3836, 0.4964, 0.8372], ["Mg", 0.9644, 0.0954, 0.3538], ["Ta", 0.8276, 0.5465, 0.308], ["O", 0.6354, 0.0729, 0.7645], ["O", 0.621, 0.426, 0.8167], ["O", 0.6109, 0.6288, 0.7693], ["O", 0.9394, 0.6643, 0.7672], ["O", 0.5455, 1.0, 0.6663], ["O", 0.0805, 0.2893, 0.8912], ["O", 0.1519, 0.4279, 0.6605], ["O", 0.3369, 0.8516, 0.536], ["O", 0.3254, 0.3549, 0.3317], ["O", 0.4178, 0.1313, 0.5119], ["Mg", 0.297, 0.577, 0.4823], ["O", 0.9676, 0.4956, 0.2734], ["Mg", 0.2653, 0.3215, 0.8798], ["Mg", 0.9518, 0.4889, 0.7753], ["O", 0.2948, 0.5945, 0.2724], ["O", 0.97, 0.8831, 0.2432], ["Mg", 0.595, 0.0071, 0.8451], ["O", 0.7131, 0.7553, 0.4331], ["O", 0.9933, 0.7049, 0.3387], ["O", 0.7568, 0.727, 0.543], ["O", 0.26, 0.7244, 0.6292], ["O", 0.9464, 0.3465, 0.5681], ["Ta", 0.7088, 0.8443, 0.5024], ["O", 0.7024, 0.5833, 0.6683], ["Mg", 0.5464, 0.3157, 0.3529], ["Ta", 0.2954, 0.0476, 0.8443], ["O", 0.2258, 0.8654, 0.8612], ["O", 0.6534, 0.8437, 0.6953], ["Mg", 0.7255, 0.0019, 0.2865], ["Mg", 0.4501, 0.7856, 0.2641], ["Mg", 0.3382, 0.6339, 0.8077], ["Ta", 0.302, 0.1637, 0.5543], ["O", 0.868, 0.9444, 0.6174], ["Mg", 0.1144, 0.7284, 0.4133], ["Mg", 0.1456, 0.6601, 0.2958], ["O", 0.5132, 0.2185, 0.7181], ["O", 0.1234, 0.9567, 0.5497], ["Mg", 0.2132, 0.6198, 0.7031], ["Mg", 0.0633, 0.9856, 0.4672], ["O", 0.6719, 0.2982, 0.626], ["Mg", 0.2273, 0.152, 0.32], ["O", 0.9862, 0.7829, 0.4495], ["Mg", 0.1163, 0.1079, 0.7743], ["H", 0.0071, 0.8672, 0.2099], ["H", 0.0152, 0.9884, 0.251], ["H", 0.2892, 0.9152, 0.2553], ["H", 0.0636, 0.1922, 0.2547], ["H", 0.7767, 0.8472, 0.8595], ["H", 0.3836, 0.1951, 0.9337], ["H", 0.9296, 0.876, 0.8544], ["H", 0.0649, 0.0577, 0.8853]]}, "definitions": "The barrier for holes is the channel's valence edge less the insulator's, and that for electrons is the insulator's conduction edge less the channel's. By our own rule, the glass's valence edge passes over one filled level for every 20 anions, which in oxides usually puts it 0.2 to 0.7 eV under the highest, and with nitrogen can put it further. Its conduction edge passes over up to as many empty levels that are spread over fewer than ten atoms.", "run_times": ["r²SCAN and HSE06 on the channel in our DFT code, 2 runs (3 to 12 atoms): 8 to 30 s each on 16 vCPUs (AMD EPYC, Intel Xeon).", "melt, quench and vibrations of the glass with PET-MAD, 6 runs (115 atoms): 2,219 to 2,625 s each on 4 vCPUs (AMD EPYC).", "r²SCAN relaxation of the glass in our DFT code, 6 runs (115 atoms): 159 to 523 s each on 16 vCPUs (AMD EPYC).", "levels of the glass in our DFT code, once with HSE06 and twice with dielectric-dependent PBE0, 6 runs (115 atoms): 299 to 588 s each on 16 vCPUs (AMD EPYC).", "melt and quench of the film with PET-MAD, 16 runs (142 atoms): 859 to 3,323 s each on 4 vCPUs (AMD EPYC, Intel Xeon).", "relaxation of the sheet on the film with PET-MAD and D3, 16 runs (178 atoms): 377 to 754 s each on 4 vCPUs (AMD EPYC, Intel Xeon).", "r²SCAN+rVV10 relaxation of the stack in our DFT code, 16 runs (178 atoms): 63 to 123 s each on 16 vCPUs (AMD EPYC)."]}